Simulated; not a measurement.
{"formula": "LiPr4CuO8", "space_group": "Cmmm", "property": "refractive index and optical absorption", "method": {"name": "r²SCAN by independent particles, moved to HSE06's gap, without excitons, local fields, phonons or spin–orbit coupling", "program": "our DFT code"}, "notes": ["The onsets share the error of HSE06's gap. In our one test on a compound with trivalent Cu, Ag or Au, the mixed-valent AgO, HSE06's gap was a few tenths of an eV narrower than the measured one, though it often overstates other metals' gaps between d levels.", "Coordinates of k are in the reciprocal axes of the conventional cell.", "The remaining notes are on the crystal's structure and ground state.", "Pr is calculated as trivalent, with its 4f electrons held in the core, so their moment and levels are left out. Its PAW file is pslibrary's, regenerated with an added f projector that was set by agreement with VASP.", "Pr's filled 4f level can really lie above the anions' bands, and narrow the gap greatly.", "In our tests on oxides and fluorides of Cu or Ag that is beyond divalent, the gap in r²SCAN was typically 45 to 65% narrower than HSE06's, which may itself be too wide."], "caution": "Some of these results are doubtful; see the notes after them.", "values": {"refractive_index_at_long_wavelengths": 2.14, "electronic_permittivity": 4.57, "refractive_index_at_589_nm": 2.2, "refractive_index_at_589_nm_by_polarisation": {"along a": 2.24, "along b": 2.12, "along c": 2.25}, "birefringence_at_long_wavelengths": 0.091, "birefringence_at_589_nm": 0.126, "abbe_number": 22, "onset_of_direct_absorption_at_1_per_μm_eV": 3.01, "onset_above_band_gap_eV": 0.26, "onset_of_direct_absorption_at_10_per_μm_eV": 3.96, "direct_absorption_at_589_nm_per_μm": 0, "efficiency_of_an_ideal_solar_cell_0.5_μm_thick_by_direct_absorption_percent": 3.5}, "structure": {"cell": {"a": 5.207, "b": 13.078, "c": 5.201}, "sites": [["Li", "2a", 0, 0, 0], ["Pr", "4i", 0, 0.3616, 0], ["Pr", "4j", 0, 0.1367, 0.5], ["Cu", "2c", 0.5, 0, 0.5], ["O", "4i", 0, 0.1774, 0], ["O", "4j", 0, 0.3166, 0.5], ["O", "8o", 0.2564, 0, 0.255]], "relaxed_in": "r²SCAN", "starting_structure": "a calculated one, made by putting other elements into a structure from the Materials Project or the Crystallography Open Database and relaxing it with the learned potential PET-OMat"}, "ground_state": {"method": "r²SCAN", "program": "our DFT code", "energy_above_hull_meV_per_atom": 0, "magnetic_order_without_4f_moments": "none"}, "notes_on_the_results": {"notes": ["The shift to HSE06's gap, of 1.56 eV, is probably set by d or f levels. It would then be false for the other transitions, and this spectrum far from the real one.", "Every transition is moved up by 1.56 eV, which makes the least direct gap 2.89 eV, as in HSE06. The band gap in HSE06 is 2.75 eV, and without phonons nothing is absorbed between the two.", "The transition across r²SCAN's least direct gap, at a point near k = (0.38, 1, 0.5), is forbidden or nearly so: its Kane energy 2|p|²/m is under 0.01 eV. No transition at that point up to 3.0 eV higher has a mean Kane energy of 1 eV.", "The polarisations' onsets lie close together: their spread, from where one reaches 1 per μm to where all do, is 0.02 eV.", "Up to 10 eV, the mean ε₂, smoothed by 0.1 eV, has 5 peaks, of which the lowest in energy and the most prominent are 0.23 at 3.2 eV, 3.6 at 4.3 eV, 2.2 at 6.3 eV and 9.3 at 9.4 eV.", "Sunlight (AM1.5G) offers 3.6 mA/cm² above the band gap of 2.75 eV, of which a film 500 nm thick on a mirror, with no reflection at its front, absorbs 1.6 by direct transitions. With only the radiative loss of a perfect absorber with that gap, a film's efficiency would be 3.5%. That is as uncertain as the absorption near the edge.", "The shift exceeds the gap that it corrects, so the strength of the absorption near the edge is uncertain. The 4f electrons of Pr are held in the core, so every transition from or to them is missing, and the real crystal can absorb light below these onsets.", "If this gap lies between the filled and the empty d levels of Cu, HSE06 may overstate it, since in pyrite it sets such levels over 1 eV farther apart than GW does (Zhang and Jiang, 2021, Front. Chem. 9, 747972). The onsets would then be too high, and the index too low.", "In hindsight, the test on AgO probably shows no error of HSE06's."], "on_the_method": {"known_error": "In our test on pyrite, in which so large a shift was set by d levels, this method put the edge of absorption over 1 eV too high."}}, "run_times": {"this_property": ["Our DFT code, HSE06 single point with band energies (14 atoms, 90 k-points, bands at 7 k-points): 3.4 min on 16 vCPUs (Intel Xeon).", "Our DFT code, r²SCAN single point with independent-particle optics, 2 runs (14 atoms, 120 k-points): 23 s (1 k-point for the optics, 39 empty bands) and 6.8 min (60 empty bands, k·p interpolation between the k-points) on 4 vCPUs (Intel Xeon).", "Together these used 82 vCPU-minutes."]}}